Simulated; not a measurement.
{"formula": "MnSbO4", "space_group": "Pbcn", "property": "magnetic ground state among collinear orders", "method": {"name": "r²SCAN+U (U = 1.7 eV on Mn)", "program": "dft", "known_error": "On oxides and halides with a U in our tests, it told rightly whether a magnet has a net moment or is an antiferromagnet in 158 of 184, missed measured ordered moments by 0.3 μB on average, and gave an order to 10 of 11 that really have none. Its competing phases and elements may have used any of our builds. Put on one zero, their energies agreed within 0.13 meV per atom in nine of ten, but about one magnetic run in fifty ended in another state."}, "notes": ["The moments are spins alone, and a site's is that within a sphere whose radius is about 0.4 of its atom's shortest bond.", "The values with spin–orbit coupling rest on a further run, with no atom moved and the spins started along c. All the others leave it out.", "In our tests on oxides, the gap in r²SCAN with a U missed measured ones by 0.5 eV on average, and was about as often too wide as too narrow."], "caution": "Some of these results are doubtful; see the notes after them.", "structure": {"cell": {"a": 4.654, "b": 5.591, "c": 10.274}, "sites": [["Mn", "4a", 0, 0, 0], ["Sb", "4c", 0, 0.2957, 0.25], ["O", "8d", 0.1994, 0.2554, 0.0832], ["O", "8d", 0.2349, 0.0278, 0.3293]], "relaxed_in": "r²SCAN+U (U = 1.7 eV on Mn)", "starting_structure": "a calculated one from the Alexandria database"}, "values": {"magnetic_order": "ferromagnetic", "kind_of_order_is_decided_in_this_method": false, "net_moment_μB_per_formula_unit": 4.0, "magnetisation_T": 0.7, "site_moments_μB": {"Mn": 3.39}, "with_spin_orbit": {"sizes_of_spin_moments_μB": {"Mn": 3.39}, "net_spin_moment_μB_per_formula_unit": 4.0}, "without_it_on_the_same_k_points": {"sizes_of_spin_moments_μB": {"Mn": 3.39}, "net_spin_moment_μB_per_formula_unit": 4.0}, "list_of_orders": [{"order": "parallel spins", "energy_meV_per_magnetic_atom": 0}, {"order": "spins opposed in none of the Mn–Mn pairs at 3.64 Å, none at 4.65 Å and half at 5.14 Å", "energy_meV_per_magnetic_atom": 0.6}, {"order": "spins opposed in none of the Mn–Mn pairs at 3.64 Å, none at 4.65 Å and all at 5.14 Å", "energy_meV_per_magnetic_atom": 1.2}, {"order": "spins opposed in 1/4 of the Mn–Mn pairs at 3.64 Å, half at 4.65 Å and half at 5.14 Å", "energy_meV_per_magnetic_atom": 8.0}, {"order": "spins opposed in all of the Mn–Mn pairs at 3.64 Å, none at 4.65 Å and all at 5.14 Å", "energy_meV_per_magnetic_atom": 30}]}, "ground_state": {"method": "r²SCAN+U", "program": "dft", "energy_above_hull_meV_per_atom": 11}, "notes_on_the_results": {"notes": ["By their coarse meshes of k-points, the list's energies can be several meV off.", "The crystal lies 11 meV per atom above another structure of this formula, one built by analogy with a form of CrSbO₄, in space group Cmmm.", "The magnetic order is undecided, since the lowest states are too close to rank with confidence. One of them has opposed spins and no net moment, and the values are for another.", "This is the lowest state found from 17 collinear starts. The list's distances and energies, per Mn, are from rougher runs with fewer k-points, on the structure relaxed from parallel spins. With the full k-points, and relaxed only where that promised a gain, the best other state of short period (spins opposed in none of the pairs at 3.64 Å, none at 4.65 Å and all at 5.14 Å) lies 1.3 meV per Mn higher. An order that turns over less often, as with two layers up and two down, or unevenly, as with one spin in four, lies closer to parallel spins, at +0.6 meV per Mn with the full k-points, but isn't counted as the best other state. The gap depends on the order: in r²SCAN+U and on the same k-points, another state, with opposed spins and no net moment, has a gap that is 0.23 eV wider. In the rougher runs, an opposed order at +1.2 meV per Mn has a gap in r²SCAN+U that is 0.43 eV wider than parallel spins'. The list leaves out further states, from +13.4 up.", "The electrons with a U may settle in several states, and this is the lowest that a search found in this cell."]}}